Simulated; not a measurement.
{"formula": "Ba2PtSbN", "space_group": "P4/mmm", "property": "relaxed structure and formation energy", "method": {"name": "r²SCAN+rVV10", "program": "dft"}, "notes": ["A learned potential took the relaxation's first steps, and DFT finished it. No distortion of lower symmetry was looked for, except any that an order of spins or orbitals brings, so the crystal may be unstable against one.", "The values with spin–orbit coupling rest on a further run, with no atom moved. All the others leave it out.", "The hull is built from a list of measured and predicted phases of these elements, in the same method. Most of those were relaxed by a learned potential and then loosely by DFT, which in a few left the potential's cell as it was.", "In our tests the cohesive energies of 22 transition metals missed by 0.4 eV per atom on average, and a compound carries its elements' errors in proportion.", "The states at the Fermi level are averaged over about 0.1 eV.", "The formation energy is relative to bcc Ba, fcc Pt, rhombohedral Sb and N₂ molecules.", "Our list of phases has no other structure of this formula, so none was compared."], "values": {"formation_energy_eV_per_atom": -0.936, "energy_above_hull_meV_per_atom": 73, "cohesive_energy_eV_per_atom": 4.57, "band_gap_eV": 0.0, "states_at_fermi_level_per_eV_per_atom": 0.26, "unenhanced_sommerfeld_coefficient_mJ_per_K2_per_mol_of_atoms": 0.6, "density_g_per_cm3": 7.35, "volume_Å3_per_atom": 27.37, "magnetic_order": "none", "list_of_orders": [{"order": "parallel spins", "energy_meV_per_magnetic_atom": -1.8}, {"order": "no moments", "energy_meV_per_magnetic_atom": 0}], "formation_energy_with_spin_orbit_eV_per_atom": -0.931, "band_gap_with_spin_orbit_eV": 0.0, "states_at_fermi_level_with_spin_orbit_per_eV_per_atom": 0.26, "dimensions_of_bonding": 3, "is_polar": false, "nearest_neighbours_Å": {"Pt–N": 1.88, "Ba–N": 3.01, "Ba–Sb": 3.55}, "neighbours": {"Ba": "2 N at 3.01 Å (180° apart), 4 Pt at 3.55 Å and 4 Sb at 3.55 Å", "Pt": "2 N at 1.88 Å (180° apart) and 8 Ba at 3.55 Å", "Sb": "8 Ba at 3.55 Å", "N": "2 Pt at 1.88 Å (180° apart) and 4 Ba at 3.01 Å [NPt₂Ba₄ octahedron]"}, "shortest_distances_of_other_pairs_Å": {"Ba–Ba": 3.77, "Pt–Pt": 3.77, "Sb–Sb": 3.77}, "lowest_mixture_of_other_formulas": [{"formula": "BaN2", "space_group": "C2/c", "share_of_atoms": 0.3, "formation_energy_eV_per_atom": -0.758, "structure_is_from": "the Materials Project"}, {"formula": "Ba5Sb4", "space_group": "Cmce", "share_of_atoms": 0.3, "formation_energy_eV_per_atom": -1.316, "structure_is_from": "the Materials Project"}, {"formula": "BaPt2", "space_group": "Fd-3m", "share_of_atoms": 0.2, "formation_energy_eV_per_atom": -0.863, "structure_is_from": "the Materials Project"}, {"formula": "BaPtSb", "space_group": "P-6m2", "share_of_atoms": 0.2, "formation_energy_eV_per_atom": -1.071, "structure_is_from": "the Materials Project"}], "energy_above_that_mixture_meV_per_atom": 73}, "structure": {"cell": {"a": 6.025, "c": 3.77}, "sites": [["Ba", "2e", 0, 0.5, 0.5], ["Pt", "1a", 0, 0, 0], ["Sb", "1c", 0.5, 0.5, 0], ["N", "1b", 0, 0, 0.5]], "relaxed_in": "r²SCAN+rVV10", "before_relaxation": {"source": "a calculated one from the Alexandria database", "space_group": "P4/mmm", "cell": {"a": 6.123, "c": 3.809}, "sites": [["Ba", "2e", 0, 0.5, 0.5], ["Pt", "1a", 0, 0, 0], ["Sb", "1c", 0.5, 0.5, 0], ["N", "1b", 0, 0, 0.5]]}}, "notes_on_the_results": {"notes": ["This is the lowest state found from six collinear starts. The list's distances and energies, per Pt, are from rougher runs with fewer k-points, on the structure relaxed from parallel spins. The differences below zero are too small for those runs to tell, and the lowest had no final run."], "on_the_method": {"known_error": "On compounds with a large volume per atom in our tests, it missed measured formation enthalpies by 0.06 eV per atom and volumes by 1.7% on average. Its competing phases and elements may have used any of our builds. Put on one zero, their energies agreed within 0.13 meV per atom in nine of ten, but about one magnetic run in fifty ended in another state."}}, "run_times": {"relaxation_and_ground_state": ["The learned potential PET-MAD, first guess at the structure, which DFT may not use (5 atoms): 10 s on 4 vCPUs (AMD EPYC).", "r²SCAN+rVV10 single point, 13 runs: from 6 s (5 atoms, 224 k-points, light settings) to 34 s (5 atoms, 576 k-points, spin-polarised) on 4 vCPUs (Intel Xeon), summing to 3.6 min.", "r²SCAN+rVV10 relaxation, 3 runs (5 atoms): from 4 s (576 k-points, 4 steps) to 10 s (252 k-points, spin-polarised, 5 steps) on 16 vCPUs, summing to 21 s.", "r²SCAN+rVV10 single point with band energies (5 atoms, 350 k-points, bands at 165 k-points): 14 s on 4 vCPUs (Intel Xeon).", "r²SCAN+rVV10 single point with density of states (5 atoms, 128 k-points, 1,024-point k-mesh for the density of states): 12 s on 4 vCPUs (Intel Xeon).", "r²SCAN+rVV10+SOC single point with density of states (5 atoms, 128 k-points, 1,024-point k-mesh for the density of states): 15 s on 16 vCPUs (Intel Xeon).", "Together these used 27 vCPU-minutes."]}}